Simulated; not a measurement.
{"formula": "Y2Ga3Al3(BO3)8", "space_group": "P1", "property": "orbital make-up of the electronic states", "method": {"name": "r²SCAN, with Löwdin's projections of the states", "program": "our DFT code", "known_error": "In our tests on 61 crystals, our DFT code and VASP agreed within 0.05 eV on a centre and 1 point on a share nine times in ten, but another choice of orbitals often changes a share by 10 to 60% of itself, and typically moves a centre by 0.1 eV, or by 0.3 for an early metal's d and 0.7 for a metal's p."}, "notes": ["Our DFT code projects the states on free atoms' orbitals, made orthogonal by Löwdin's method, and our own script averages over energy, so counts and shares are approximate.", "A shell's centre is the mean energy of the middle 80% of its filled states, over all its element's atoms, and its marks are the means around their 10% and 90% points. Its count includes its share of the bonds, so a formally empty shell has one too.", "What a shell has below the lowest energy that is counted, as in the 2s bands of N, O and F, is left out, so its count can be short.", "Energies are from the valence-band top, and states are counted down to −12 eV, or −17 for Ga 4s. A shell may have gaps between its marks, so its centre is a mean and needn't be a level. Weight in a distant band can pull a mark far out, and the centre too.", "The shares of the highest filled and the lowest empty state are means over any states that are degenerate with them. Those within 0.3 eV can differ, since a flatter band nearby can outweigh that state.", "The rest of the states lies in shells that aren't named, such as most elements' outer s, or in no orbital, as between the atoms. Most metals' empty p shells aren't projected on, so their neighbours' counts and shares take in part of that weight.", "The d shell of Y is wide enough to take in part of the neighbours' states, so its weight in the filled states can be too high.", "The remaining notes are on the crystal's structure and ground state.", "The gap in r²SCAN is typically 20 to 30% too narrow, by our tests."], "values": {"filled_shells": {"Y 4d": {"electrons_per_atom": 1.0, "centre_eV": -3.12, "lower_mark_eV": -6.1, "upper_mark_eV": -1.2}, "Ga 4s": {"electrons_per_atom": 0.5, "centre_eV": -6.63, "lower_mark_eV": -8.1, "upper_mark_eV": -3.0}, "Ga 4p": {"electrons_per_atom": 0.8, "centre_eV": -4.49, "lower_mark_eV": -6.9, "upper_mark_eV": -1.8}, "Al 3p": {"electrons_per_atom": 0.7, "centre_eV": -4.5, "lower_mark_eV": -7.0, "upper_mark_eV": -1.8}, "B 2p": {"electrons_per_atom": 1.0, "centre_eV": -4.66, "lower_mark_eV": -6.5, "upper_mark_eV": -2.4}, "O 2p": {"electrons_per_atom": 5.0, "centre_eV": -2.95, "lower_mark_eV": -6.5, "upper_mark_eV": -0.6}}, "shares_within_0.3_eV_of_the_valence_band_top_percent": {"O 2p": 96, "B 2p": 1, "Y 4d": 1, "the rest": 1}, "shares_within_0.3_eV_of_the_conduction_band_bottom_percent": {"Y 4d": 68, "B 2p": 14, "O 2p": 8, "Ga 4s": 5, "Ga 4p": 1, "the rest": 5}, "shares_of_the_highest_filled_state_percent": {"O 2p": 97, "Y 4d": 1, "B 2p": 1, "the rest": 2}, "shares_of_the_lowest_empty_state_percent": {"Y 4d": 54, "B 2p": 21, "Ga 4s": 9, "O 2p": 7, "Ga 4p": 1, "Al 3p": 1, "the rest": 7}}, "structure": {"cell": {"a": 5.924, "b": 5.945, "c": 11.177, "alpha": 98.12, "beta": 97.99, "gamma": 104.19}, "sites": [["Y", "1a", -0.0018, -0.0009, -0.0008], ["Y", "1a", 0.4986, 0.4968, 0.499], ["Ga", "1a", 0.2219, 0.6699, 0.2254], ["Ga", "1a", 0.4483, 0.5519, 0.999], ["Ga", "1a", 0.7234, 0.1708, 0.7224], ["Al", "1a", 0.331, 0.7772, 0.7759], ["Al", "1a", 0.8307, 0.2752, 0.279], ["Al", "1a", 0.945, 0.0551, 0.499], ["B", "1a", 0.0268, 0.5854, 0.5277], ["B", "1a", 0.2493, 0.2497, 0.7476], ["B", "1a", 0.3038, 0.1929, 0.2505], ["B", "1a", 0.4159, 0.9731, 0.4731], ["B", "1a", 0.5288, 0.0815, 0.0286], ["B", "1a", 0.7516, 0.7514, 0.2531], ["B", "1a", 0.8069, 0.6966, 0.749], ["B", "1a", 0.9194, 0.4714, 0.9723], ["O", "1a", 0.0312, 0.1753, 0.6714], ["O", "1a", 0.0337, 0.7864, 0.8125], ["O", "1a", 0.1376, 0.5428, 0.0464], ["O", "1a", 0.1545, 0.3371, 0.255], ["O", "1a", 0.2095, 0.9697, 0.1833], ["O", "1a", 0.236, 0.6398, 0.6095], ["O", "1a", 0.2651, 0.1124, 0.4858], ["O", "1a", 0.3221, 0.473, 0.8188], ["O", "1a", 0.3631, 0.7601, 0.3957], ["O", "1a", 0.3827, 0.2263, 0.0154], ["O", "1a", 0.393, 0.0991, 0.7517], ["O", "1a", 0.4578, 0.8652, 0.9511], ["O", "1a", 0.5315, 0.2806, 0.3132], ["O", "1a", 0.5324, 0.68, 0.1783], ["O", "1a", 0.6401, 0.0506, 0.5421], ["O", "1a", 0.6552, 0.8387, 0.7507], ["O", "1a", 0.7146, 0.4725, 0.6826], ["O", "1a", 0.7365, 0.1366, 0.1113], ["O", "1a", 0.7748, 0.6169, 0.9838], ["O", "1a", 0.8271, 0.9737, 0.3256], ["O", "1a", 0.8654, 0.2605, 0.8935], ["O", "1a", 0.8858, 0.7353, 0.5132], ["O", "1a", 0.8919, 0.5972, 0.2538], ["O", "1a", 0.9523, 0.3633, 0.4546]], "relaxed_in": "r²SCAN", "starting_structure": "a calculated one from the Materials Project"}, "ground_state": {"method": "r²SCAN", "program": "our DFT code", "energy_above_hull_meV_per_atom": 5, "magnetic_order": "none"}, "run_times": {"this_property": ["Our DFT code, r²SCAN single point with density of states (40 atoms, 75 k-points, 500-point k-mesh for the density of states): 4.4 min on 16 vCPUs (AMD EPYC)."]}}